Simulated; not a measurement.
{"formula": "Ca4Mg3H14", "space_group": "P-62m", "property": "electric field gradients and quadrupole couplings", "method": {"name": "r²SCAN", "program": "dft", "known_error": "In our tests on 74 crystals, 83 quadrupole couplings of various elements lay typically 10% from the measured ones, and within 25% four times in five, though small ones can be far off."}, "notes": ["The gradients are for atoms at rest. Vzz is the tensor's principal value of largest size. A coupling is the size of eQVzz/h, for the isotope's tabulated quadrupole moment Q (Stone, IAEA, INDC(NDS)-0833, 2021). A site's number counts its element's sites in the structure's order.", "Our tests had no ²H.", "The remaining notes are on the crystal's structure and ground state.", "The gap in r²SCAN is typically 20 to 30% too narrow, by our tests."], "values": {"sites": {"Ca1": {"Vzz_1e21_V_per_m2": 2.47, "asymmetry": 0.0, "isotope": "43Ca", "quadrupole_coupling_size_MHz": 2.44, "highest_NQR_line_MHz": 0.522}, "Ca2": {"Vzz_1e21_V_per_m2": -1.16, "asymmetry": 0.0, "isotope": "43Ca", "quadrupole_coupling_size_MHz": 1.15, "highest_NQR_line_MHz": 0.246}, "Mg": {"Vzz_1e21_V_per_m2": 1.91, "asymmetry": 0.18, "Vzz_axis": "at right angles to c (towards a neighbouring H)", "isotope": "25Mg", "quadrupole_coupling_size_MHz": 9.19, "highest_NQR_line_MHz": 2.74}, "H1": {"Vzz_1e21_V_per_m2": -0.73, "asymmetry": 0.0, "isotope": "2H", "quadrupole_coupling_size_MHz": 0.05, "highest_NQR_line_MHz": 0.038}, "H2": {"Vzz_1e21_V_per_m2": 0.139, "asymmetry": 0.11, "isotope": "2H", "quadrupole_coupling_size_MHz": 0.0096, "highest_NQR_line_MHz": 0.0075}, "H3": {"Vzz_1e21_V_per_m2": 0.196, "asymmetry": 0.57, "isotope": "2H", "quadrupole_coupling_size_MHz": 0.014, "highest_NQR_line_MHz": 0.012}, "H4": {"Vzz_1e21_V_per_m2": 0.31, "asymmetry": 0.09, "isotope": "2H", "quadrupole_coupling_size_MHz": 0.021, "highest_NQR_line_MHz": 0.017}}}, "structure": {"cell": {"a": 6.208, "c": 6.859}, "sites": [["Ca", "2c", "1/3", "2/3", 0], ["Ca", "2e", 0, 0, 0.2334], ["Mg", "3g", 0.4419, 0, 0.5], ["H", "2d", "1/3", "2/3", 0.5], ["H", "3f", 0.7372, 0, 0], ["H", "3g", 0.7691, 0, 0.5], ["H", "6i", 0.3883, 0, 0.2247]], "relaxed_in": "r²SCAN", "starting_structure": "a calculated one from the Materials Project"}, "ground_state": {"method": "r²SCAN", "program": "dft", "energy_above_hull_meV_per_atom": 1, "magnetic_order": "none"}, "run_times": {"this_property": ["r²SCAN single point with electric field gradients (21 atoms, 6×6×6 k-mesh): 18 s on 4 vCPUs (AMD EPYC)."]}}